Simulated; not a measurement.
{"formula": "C8H3Cl2CuNO4", "space_group": "P2_1/c", "property": "Bader charges", "method": {"name": "r²SCAN+rVV10, with Bader's analysis of the density", "program": "our DFT code", "known_error": "In our tests on over 100 crystals, our DFT code's and VASP's mean charges of an element differed by 0.01 e in the median, and by about 0.3 e at most, in perchlorates, where our DFT code's match a calculation with all the electrons."}, "notes": ["Sites are numbered by element in the order of the structure's list, and are given only where an element's atoms differ by 0.05 e or more.", "A Bader charge is not an oxidation state: in a salt it's usually smaller, and in an alloy it also counts how the atoms share the space.", "Our own script averages the atoms' charges, and gives any maximum of the density on a bond between two like atoms of a non-metal or metalloid to those atoms.", "The remaining notes are on the crystal's structure and ground state.", "Without a U, the gap in r²SCAN+rVV10 of a compound with moments on an open d shell can be several times too narrow.", "r²SCAN+rVV10 can choose the wrong magnetic order, or give one to a crystal that really has none."], "structure": {"cell": {"a": 7.561, "b": 8.051, "c": 16.064, "beta": 95.75}, "sites": [["Cu", "4e", 0.0487, 0.1432, 0.4101], ["C", "4e", 0.0116, 0.0139, 0.1577], ["C", "4e", 0.0667, 0.1842, 0.1653], ["C", "4e", 0.2828, 0.6736, 0.044], ["C", "4e", 0.2998, 0.5757, 0.1251], ["C", "4e", 0.3823, 0.0715, 0.3764], ["C", "4e", 0.3996, 0.1722, 0.4564], ["C", "4e", 0.4341, 0.7252, 0.008], ["C", "4e", 0.467, 0.5279, 0.1619], ["O", "4e", 0.1253, 0.702, 0.0132], ["O", "4e", 0.1549, 0.5441, 0.1546], ["O", "4e", 0.2248, 0.0337, 0.3488], ["O", "4e", 0.255, 0.2002, 0.4873], ["N", "4e", 0.0325, 0.1228, 0.8492], ["H", "4e", 0.0494, 0.7644, 0.3336], ["H", "4e", 0.1378, 0.2172, 0.1118], ["H", "4e", 0.1537, 0.2015, 0.2229], ["Cl", "4e", 0.4166, 0.6541, 0.4196], ["Cl", "4e", 0.4881, 0.0822, 0.754]], "relaxed_in": "r²SCAN+rVV10", "starting_structure": "a measured one from the Crystallography Open Database"}, "values": {"mean_charges_e": {"Cu": 1.28, "C": 0.59, "O": -1.15, "N": -1.39, "H": 0.13, "Cl": -0.2}, "charges_of_unlike_sites_e": {"C1": 1.0, "C2": 0.07, "C3": 0.86, "C4": 0.87, "C5": 0.85, "C6": 0.84, "C7": 0.11, "C8": 0.12}, "mean_basin_volumes_Å3": {"Cu": 10.1, "C": 8.4, "O": 15.1, "N": 20.8, "H": 5.7, "Cl": 30.0}}, "ground_state": {"method": "r²SCAN+rVV10", "program": "our DFT code", "energy_above_hull_meV_per_atom": 354, "magnetic_order": "antiferromagnetic"}, "notes_on_the_results": {"notes": ["The basins leave out 3% of the cell, where the density is under 0.001 electrons per bohr³.", "The remaining notes are on the crystal's structure and ground state.", "Its volume ends 7% smaller than in the measured structure from which it began. The calculation leaves out thermal and zero-point expansion."]}, "run_times": {"this_property": ["Our DFT code, r²SCAN+rVV10 single point with Bader charges (152 atoms, 24 k-points, spin-polarised): 23 min on 16 vCPUs (AMD EPYC)."]}}